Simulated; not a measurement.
{"formula": "LaMg10Pd2", "space_group": "Fmmm", "property": "optical response and colour of a metal", "method": {"name": "r²SCAN", "program": "dft", "known_error": "In our tests on 21 metals, its reflectance near 633 nm missed the measured one by 4 percentage points in the median, but by 19 to 28 in copper, TiN and AuAl₂, and in an earlier test by 38 in VN."}, "notes": ["The spectrum is that of independent particles, without local fields or spin–orbit coupling. The free electrons' damping isn't calculated, but taken as 0.1 eV. The transitions between bands are smeared by 0.1 eV, and their lifetimes, which would smooth peaks and dips, are left out.", "A reflectance is a flat surface's at normal incidence, and the colour is that of its mirror reflection in daylight. They and ε are means over polarisations. The film is free-standing and has that mean ε, and the sunlight is AM1.5G. The sphere is far smaller than the wavelength, and a value for a range is a mean over photon energy. The dip is the lowest clear local minimum from 390 to 750 nm, and its place is only rough.", "r²SCAN misplaces the f levels of La, so the transitions from or to them are unreliable.", "The lowest plasmon is taken as the first energy at which ε₁ rises through zero with an ε₂ under 2, or under 5 if that zero is sharp. The strongest peak of energy loss can lie far higher. Over 8 eV ε₁ often grazes zero, so the plasmon can be many eV wide, and another zero could have counted. Its energy hasn't been tested against measurement."], "structure": {"cell": {"a": 5.716, "b": 13.765, "c": 14.478}, "sites": [["La", "4a", 0, 0, 0], ["Mg", "8e", 0.25, 0.25, 0], ["Mg", "16m", 0, 0.1032, 0.3813], ["Mg", "16m", 0, 0.1599, 0.1818], ["Pd", "8d", 0.25, 0, 0.25]], "relaxed_in": "r²SCAN", "starting_structure": "a calculated one from the Alexandria database"}, "values": {"unscreened_plasma_energy_of_free_electrons_eV": 4.0, "least_unscreened_plasma_energy_over_polarisations_eV": 3.63, "polarisation_of_plasmon_and_onset": "along b", "lowest_plasmon_eV": 10.59, "interband_onset_eV": null, "reflectance_percent": {"450 nm": 61, "550 nm": 70, "633 nm": 72, "650 nm": 72}, "permittivity_at_633_nm": {"ε1": -15, "ε2": 17}, "dip_in_reflectance": {"wavelength_nm": 390, "reflectance_percent": 59}, "interband_ε2": {"0.5 eV": 123, "0.75 eV": 68, "1 eV": 43, "1.25 eV": 29, "1.5 eV": 21, "2 eV": 15, "3 eV": 8.9, "5 eV": 2.6}, "plasmonic_quality_−ε1/ε2_at_633_nm": 0.89, "colour_CIELAB": {"L*": 87, "a*": -1, "b*": 7, "C*": 7}, "sunlight_absorbed_by_an_opaque_piece_percent": 27, "daylight_through_a_10_nm_film_percent": 29, "width_of_hyperbolic_range_eV": 0.0, "absorption_of_a_small_sphere_in_water_um2_per_um3": {"400 to 700 nm": 20, "700 to 1350 nm": 3.8}, "mean_interband_ε2_from_800_to_2500_nm": 50}, "ground_state": {"method": "r²SCAN", "program": "dft", "energy_above_hull_meV_per_atom": 39, "magnetic_order": "none"}, "notes_on_the_results": {"notes": ["The free electrons' plasma energy is 4.00 eV (3.8 along a, 4.5 along b and 3.6 along c). The plasmon is given for light polarised along b, where the crystal conducts best. With the transitions between bands, the lowest plasmon lies at 10.59 eV, where that polarisation's ε₁ rises through zero and ε₂, with the free electrons' part, is 0.54.", "For light polarised along b, the ε₂ of the transitions between bands is already over 1 at 0.3 eV, the lowest energy that is looked at, so no onset is given. A clear window, in which it stays under 1 just above the plasmon, is looked for only where the plasmon lies under 5 eV.", "At 633 nm, depending on the polarisation, it reflects 68% along a, 75% along b and 73% along c, a contrast of 7 points.", "The absorption of a small sphere of it in water has no strong, clear peak between 0.5 and 5 eV, but rises to 205 μm² per μm³ by 5 eV. The sphere's plasmon needs ε₁ near −3.5 and a small ε₂."]}, "run_times": {"this_property": ["r²SCAN single point with independent-particle optics (13 atoms, 256 k-points, 128-point k-mesh for the optics, 179 bands, k·p interpolation between the k-points): 2.9 min on 4 vCPUs (AMD EPYC)."]}}